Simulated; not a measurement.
{"guest": "N", "face": "Mo(111)", "about": "N in place of Mo, from the face inwards. That bears on whether it gathers at the face of a growing film of Mo, or is buried in it. The face was cut from the crystal with a = 3.15 Å.", "method": "Plane-wave PAW DFT in VASP 6.6.1, with its usual datasets at 450 eV. rev-vdW-DF2 made the structures, from the proposals of the learned potential PET-MAD. RPBE, BEEF-vdW and r²SCAN+rVV10 are single points on those, with all lengths scaled to each one's own lattice. The face is an ideal one, in a small cell with no other defect, and energies are electronic unless they say otherwise. The slab is Mo36, 9.7 Å thick with its lowest 9 atoms held, in a cell of 0.52 nm² by 23.5 Å. Its k-mesh is 3×3 for structures and 5×5 for energies, which are extrapolated from a Gaussian smearing of 0.2 eV, and have a dipole correction. The slab's runs have no spin, and each state was tested for a magnet from one start in rev-vdW-DF2. As the clean slab relaxed, an atom moved by 0.34 Å from the ideal cut. Against rev-vdW-DF2's, lengths are +0.9% in RPBE, +0.6% in BEEF-vdW, +0.0% in r²SCAN+rVV10. The guest is counted from NH3 less 3/2 H2, in the gas, and the atom that it replaces from solid Mo.", "search": "One Mo atom was replaced in each of 4 of its planes. At each site, PET-MAD relaxed 32 starts up to 1.5 Å off the site, and DFT the lowest one or two that stayed within 2.4 Å of it and left the other atoms on theirs. Any structure in which whole planes of the film had slid was set aside, even if lower, since these values are for the unfaulted film. The guest may be lower between the atoms, on top of the face, or where a neighbour has filled the site, none of which is sought here, and nor is any barrier.", "known_errors": ["Our check against measurements, mostly quoted ones, had only lone atoms in pure metals, with no halogen and only two on a lattice site. It added the interstitials' zero-point energies. For the deepest H's energy against the enthalpy of solution in the bulk, in 14 cases (H), rev-vdW-DF2 was off by a mean 0.11 eV (24% of their mean size), and by 21% in the changes between them, which met our mark. The first figure is 42% in RPBE, 52% in BEEF-vdW and 23% in r²SCAN+rVV10. For the face's state against the deepest, beside the enthalpy of segregation, in 15 cases (C, S, Si and H), rev-vdW-DF2 was off by a mean 0.29 eV (23% of their mean size), and by 56% in the changes between them, which missed our mark. The first figure is 25% in RPBE, 25% in BEEF-vdW and 30% in r²SCAN+rVV10. Those on a lattice site were off by 0.70 eV (50%) and 0.75 eV (79%), against measurements that we had marked beforehand as weak.", "In random samples, the differences between a case's states and tops moved by a mean 0.01 eV (1% of their mean size) and at most 0.10 eV, in 174 cases, with two more k-points each way in rev-vdW-DF2. Lone atoms' formation energies then moved by a mean 0.01 eV (1% of their mean size) and at most 0.14 eV, in 171 cases. The Bader charges' grid wasn't tested.", "Our DFT code, a second code with its own datasets, differed on the energies between states and tops by a mean 0.02 eV (1% of their mean size) and at most 0.14 eV, in 122 cases, and in r²SCAN+rVV10 by a mean 0.02 eV (1% of their mean size) and at most 0.15 eV, in 122 cases. It didn't repeat the formation energies.", "On lattice sites, a larger slab moved those differences in rev-vdW-DF2 by a mean 0.11 eV (13% of their mean size) and at most 0.53 eV, in 18 cases, and the formation energies by a mean 0.09 eV (5% of their mean size) and at most 0.59 eV, in 20 cases.", "Between the atoms, a larger slab moved those differences in rev-vdW-DF2 by a mean 0.08 eV (4% of their mean size) and at most 0.37 eV, in 9 cases, and the formation energies by a mean 0.05 eV (4% of their mean size) and at most 0.20 eV, in 9 cases.", "With three times the starts, on the same potential, 1 of 119 states and 1 of 15 tops were new or over 0.05 eV lower."], "sites": [{"site_under_the_outermost_atoms_Å": 0.0, "the_guest_lies": "beside or over the vacancy, rather than in it", "formation_energy_eV": {"rev-vdW-DF2": -0.34, "RPBE": 0.13, "BEEF-vdW": -0.14, "r²SCAN+rVV10": -0.19, "range": "0.47 eV, 235% of their mean size", "signs": "differ"}, "energy_over_that_at_5.2_Å_eV": {"rev-vdW-DF2": -2.7, "RPBE": -2.71, "BEEF-vdW": -2.86, "r²SCAN+rVV10": -2.94, "range": "0.24 eV, 9% of their mean size", "signs": "agree"}, "in_rev-vdW-DF2": {"move_off_the_site_Å": 1.1, "height_over_the_clean_face's_outermost_atoms_Å": -0.48, "nearest_neighbours_Å": {"Mo": [2.05, 2.09, 2.09, 2.14]}, "bader_charge_e": -1.26, "largest_move_of_a_film_atom_Å": 0.19, "it_and_its_neighbours_Å": "N 0.00 0.00 -0.48; Mo -0.87 -1.51 -1.56; Mo 1.67 -1.24 -0.71; Mo -1.90 0.83 -0.71; Mo 0.52 0.90 -2.35"}}, {"site_under_the_outermost_atoms_Å": 0.7, "the_guest_lies": "beside or over the vacancy, rather than in it", "formation_energy_eV": {"rev-vdW-DF2": 0.75, "RPBE": 1.09, "BEEF-vdW": 0.89, "r²SCAN+rVV10": 0.91, "range": "0.34 eV, 37% of their mean size", "signs": "agree"}, "energy_over_that_at_5.2_Å_eV": {"rev-vdW-DF2": -1.61, "RPBE": -1.75, "BEEF-vdW": -1.82, "r²SCAN+rVV10": -1.84, "range": "0.23 eV, 13% of their mean size", "signs": "agree"}, "in_rev-vdW-DF2": {"move_off_the_site_Å": 1.51, "height_over_the_clean_face's_outermost_atoms_Å": 0.2, "nearest_neighbours_Å": {"Mo": [1.95, 1.95, 2.12]}, "bader_charge_e": -1.18, "largest_move_of_a_film_atom_Å": 0.36, "it_and_its_neighbours_Å": "N 0.00 0.00 0.20; Mo 1.63 -1.04 -0.06; Mo -1.71 0.89 -0.06; Mo 0.69 1.19 -1.40"}}, {"site_under_the_outermost_atoms_Å": 2.5, "the_guest_lies": "beside or over the vacancy, rather than in it", "formation_energy_eV": {"rev-vdW-DF2": 2.1, "RPBE": 2.59, "BEEF-vdW": 2.45, "r²SCAN+rVV10": 2.48, "range": "0.49 eV, 20% of their mean size", "signs": "agree"}, "energy_over_that_at_5.2_Å_eV": {"rev-vdW-DF2": -0.26, "RPBE": -0.25, "BEEF-vdW": -0.26, "r²SCAN+rVV10": -0.27, "range": "0.02 eV, 8% of their mean size", "signs": "agree"}, "in_rev-vdW-DF2": {"move_off_the_site_Å": 1.44, "height_over_the_clean_face's_outermost_atoms_Å": -1.68, "nearest_neighbours_Å": {"Mo": [1.95, 2.07, 2.08, 2.12, 2.12]}, "bader_charge_e": -1.32, "largest_move_of_a_film_atom_Å": 0.42, "it_and_its_neighbours_Å": "N 0.00 0.00 -1.68; Mo -0.64 1.10 -0.19; Mo 0.64 -1.10 -3.31; Mo 0.86 -1.50 -0.53; Mo -1.81 -1.10 -1.59; Mo 1.85 1.01 -1.59"}}, {"site_under_the_outermost_atoms_Å": 5.2, "the_guest_lies": "beside or over the vacancy, rather than in it", "formation_energy_eV": {"rev-vdW-DF2": 2.36, "RPBE": 2.84, "BEEF-vdW": 2.71, "r²SCAN+rVV10": 2.75, "range": "0.48 eV, 18% of their mean size", "signs": "agree"}, "in_rev-vdW-DF2": {"move_off_the_site_Å": 1.42, "height_over_the_clean_face's_outermost_atoms_Å": -4.45, "nearest_neighbours_Å": {"Mo": [2.05, 2.08, 2.11, 2.11, 2.15]}, "bader_charge_e": -1.32, "largest_move_of_a_film_atom_Å": 0.31, "it_and_its_neighbours_Å": "N 0.00 0.00 -4.45; Mo -1.66 0.00 -3.25; Mo -1.30 0.00 -6.08; Mo -0.09 -2.11 -4.35; Mo -0.09 2.11 -4.35; Mo 1.12 0.00 -2.61"}}], "doubts": ["Some of these results are doubtful; see the notes after them."], "notes_on_the_results": {"doubts": ["The state at 2.5 Å isn't the lowest that was found. A structure with one of the film's atoms moved by over 1.5 Å lies 0.92 eV lower, in rev-vdW-DF2 on the structures' mesh, and such structures weren't sought for themselves."]}, "run_times": ["rev-vdW-DF2 single points on a crystal at several volumes in VASP (1 atoms): 353 s on 16 vCPUs (AMD EPYC).", "RPBE single points on a crystal at several volumes in VASP (1 atoms): 25 s on 16 vCPUs (AMD EPYC).", "BEEF-vdW single points on a crystal at several volumes in VASP (1 atoms): 420 s on 16 vCPUs (AMD EPYC).", "r²SCAN+rVV10 single points on a crystal at several volumes in VASP (1 atoms): 94 s on 16 vCPUs (AMD EPYC).", "a search with the learned potential PET-MAD, 5 runs (36 atoms): 28 to 45 s each on 16 vCPUs (AMD EPYC, Intel Xeon).", "rev-vdW-DF2 relaxation of a slab in VASP, with the learned potential PET-MAD choosing the steps, 9 runs (36 atoms): 427 to 964 s each on 16 vCPUs (AMD EPYC, Intel Xeon).", "rev-vdW-DF2 single point on a slab in VASP, with Bader's charges by critic2, 6 runs (36 atoms): 460 to 859 s each on 16 vCPUs (AMD EPYC, Intel Xeon).", "RPBE, BEEF-vdW and r²SCAN+rVV10 single points on a slab in VASP, 5 runs (36 atoms): 1,402 to 2,964 s each on 16 vCPUs (AMD EPYC, Intel Xeon).", "rev-vdW-DF2 test for spin in VASP, 5 runs (36 atoms): 980 to 6,135 s each on 16 vCPUs (AMD EPYC, Intel Xeon).", "rev-vdW-DF2 relaxation of a molecule, and its single points in four functionals, in VASP, 2 runs (2 to 4 atoms): 132 to 197 s each on 16 vCPUs (AMD EPYC, Intel Xeon)."]}